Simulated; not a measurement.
{"formula": "W6PCl17", "space_group": "C2", "property": "magnetic ground state among collinear orders", "method": {"name": "r²SCAN+U+rVV10 (U = 3 eV on W)", "program": "dft", "known_error": "On oxides and halides with a U in our tests, it told rightly whether a magnet has a net moment or is an antiferromagnet in 158 of 184, missed measured ordered moments by 0.3 μB on average, and gave an order to 10 of 11 that really have none. Its competing phases and elements may have used one too. Put on one zero, their energies agreed within 0.13 meV per atom in nine of ten, but about one magnetic run in fifty ended in another state."}, "notes": ["The moments are spins alone, and a site's is that within a sphere whose radius is about 0.4 of its atom's shortest bond. That holds only a third to three quarters of a 4d or 5d ion's spin.", "A label such as W1 counts that element's sites, in the structure's order.", "The values with spin–orbit coupling rest on a further run, with no atom moved and the spins started along c. All the others leave it out.", "The crystal's structure is within 0.1 Å of space group Imm2.", "The magnetic orders were compared without spin–orbit coupling, which is strong on W, and can change which is lowest.", "With a U, an order of the d orbitals can distort a crystal far more than it really does."], "caution": "Some of these results are doubtful; see the notes after them.", "structure": {"cell": {"a": 17.694, "b": 9.91, "c": 7.013, "beta": 113.08}, "sites": [["W", "4c", 0.0003, 0, 0.2308], ["W", "4c", 0.0871, 0.4127, 0.088], ["W", "4c", 0.1509, 0.1382, 0.1486], ["P", "2a", 0, 0.1921, 0], ["Cl", "2a", 0, 0.816, 0], ["Cl", "2b", 0, 0.1617, 0.5], ["Cl", "2b", 0, 0.8321, 0.5], ["Cl", "4c", 0.0005, 0.5162, 0.7531], ["Cl", "4c", 0.1477, 0.9683, 0.3961], ["Cl", "4c", 0.1479, 0.9699, 0.8978], ["Cl", "4c", 0.1682, 0.3054, 0.42], ["Cl", "4c", 0.1684, 0.3078, 0.9147], ["Cl", "4c", 0.1726, 0.6023, 0.1712], ["Cl", "4c", 0.2075, 0.6198, 0.7059]], "relaxed_in": "r²SCAN+U+rVV10 (U = 3 eV on W)", "starting_structure": "a calculated one from the Materials Project"}, "values": {"magnetic_order": "antiferromagnetic", "kind_of_order_is_decided_in_this_method": true, "net_moment_μB_per_formula_unit": 0.0, "site_moments_μB": {"W1": [1.52, -1.52], "W2": [1.42, -1.42], "W3": [1.1, -1.1], "Cl2": [0.03, -0.03]}, "with_spin_orbit": {"sizes_of_spin_moments_μB": {"W": {"from": 1.07, "to": 1.49}}}, "without_it_on_the_same_k_points": {"sizes_of_spin_moments_μB": {"W": {"from": 1.1, "to": 1.52}}}, "list_of_orders": [{"order": "the ground state's order (spins opposed in all of the W–W pairs at 2.81 Å, all at 2.91 Å, all at 2.97 Å and none at 3.80 Å)", "energy_meV_per_magnetic_atom": -243}, {"order": "spins opposed in all of the W–W pairs at 2.81 Å, all at 2.91 Å, none at 2.97 Å and all at 3.80 Å", "energy_meV_per_magnetic_atom": -153}, {"order": "spins opposed in all of the W–W pairs at 2.81 Å, all at 2.91 Å, none at 2.97 Å and none at 3.80 Å", "energy_meV_per_magnetic_atom": -151}, {"order": "spins opposed in none of the W–W pairs at 2.81 Å, all at 2.91 Å, all at 2.97 Å and none at 3.80 Å", "energy_meV_per_magnetic_atom": -126}, {"order": "parallel spins (0.2 to 1.3 μB on only 5/6 of the W)", "energy_meV_per_magnetic_atom": 0}]}, "ground_state": {"method": "r²SCAN+U+rVV10", "program": "dft", "energy_above_hull_meV_per_atom": 137}, "notes_on_the_results": {"notes": ["By their coarse meshes of k-points, the list's energies can be several meV off.", "The crystal's relaxation began in space group Imm2 with 24 atoms in the primitive cell, and didn't keep that symmetry.", "The lowest calculated mixture of competing phases rests on the fitted energy of W, with which that metal's compounds are usually off by 0.1 eV for each of its atoms, and seldom by over 0.3. Alloys and other metal-rich compounds of W are left out in r²SCAN+U+rVV10, and one of them might lower the mixture.", "Spins are opposed in all of the W2–W2 pairs at 2.84 Å and in all of the W2–W3 pairs at 2.91 Å.", "This is the lowest state found from 52 collinear starts. The list's distances and energies, per W, are from rougher runs with fewer k-points, on one structure close to the final one. With the two compared states relaxed and with the full k-points, this state lies 118 meV per W below the state that parallel spins led to. Some spins of a parallel start turned over by themselves, so there is no relaxed parallel state to compare with. The list leaves out further states, from −108 up.", "The electrons with a U may settle in several states, and this is the lowest that a search found in this cell. The orbitals with a U have less symmetry than the starting structure, and the atoms were free to follow. A run that starts from free atoms' orbitals, with high parallel spins, ends instead in another insulating state. That lies 9 meV per atom above the lowest state that a search of the orbitals finds, with both on a starting guess that a learned potential had relaxed and DFT hadn't.", "The gap in r²SCAN+U+rVV10 may be too narrow, but a U on Mo or W can also open a gap in a crystal that is really a metal.", "A U works against bonds between atoms of Mo or W, and favours moments in their place: in our tests with r²SCAN, it removed the pairs of MoO₂'s measured structure, and took the real La₂Mo₂O₇ from 9 to 67 meV per atom above the hull. Here such atoms have moments and lie near enough to bond, so those moments, the structure and any gap may be false, and the crystal may seem more stable than it is."]}}